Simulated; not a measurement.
{"formula": "AgGaS2", "space_group": "I-42d", "property": "point defect", "of": {"defect": "Ga on S's site"}, "method": {"name": "HSE06 supercell at one k-point, with the atoms relaxed from where r²SCAN left them after a search in PBEsol, and corrected for its size, with r²SCAN's changes of energy in a larger supercell of 96 atoms", "program": "VASP 6.6.1, with our DFT code for the band gap and the permittivities, and pydefect 0.10.1 for the correction", "known_error": "This sort of defect wasn't checked systematically, but donors' levels deeper than 0.1 eV were 0.3 eV from measured ones on average, and anion vacancies' 0.5 eV; those tests had no larger supercell and no relaxation in the hybrid."}, "notes": ["The remaining notes are on the crystal's structure and ground state.", "r²SCAN puts Cu's and Ag's filled d levels too high, so such a compound's gap is typically 0.6 to 1.1 eV too narrow, and can close."], "caution": "Some of these results are doubtful; see the notes after them.", "structure": {"cell": {"a": 5.756, "c": 10.392}, "sites": [["Ag", "4a", 0, 0, 0], ["Ga", "4b", 0, 0, 0.5], ["S", "8d", 0.2893, 0.25, 0.125]], "relaxed_in": "r²SCAN", "starting_structure": "a calculated one from the Materials Project"}, "values": {"host_band_gap_eV": 2.28, "stable_charges": [3, 1, 0, -1], "further_charges_may_be_stable": true, "transition_levels": [{"charges": "+3/+1", "above_valence_band_eV": 0.32, "below_conduction_band_eV": 1.96}, {"charges": "+1/0", "above_valence_band_eV": 1.33, "below_conduction_band_eV": 0.94}, {"charges": "0/-1", "above_valence_band_eV": 1.78, "below_conduction_band_eV": 0.5}], "capture_of_a_carrier": {"charge_before": 0, "captures": "hole", "zero_phonon_line_eV": 1.33, "relaxation_energy_eV": 0.35, "mean_phonon_energy_meV": 23, "huang_rhys_factor": 15.3, "classical_barrier_to_nonradiative_capture_eV": 0.69, "emission_peak_if_radiative_eV": 0.98, "emission_width_at_300_K_eV": 0.33}}, "ground_state": {"method": "r²SCAN", "program": "our DFT code", "energy_above_hull_meV_per_atom": 0, "magnetic_order": "none"}, "notes_on_the_results": {"notes": ["Charges from +3 to −3 were calculated, in a supercell of 48 atoms whose images lie 10.5 Å apart. There, at one mean-value k-point, away from Γ, VASP relaxed 128 defect structures with PBEsol, and then, with r²SCAN, the best at each charge that the defect held. A relaxation stops, often at its first step in the second functional, once it is predicted to gain under 4 meV more in the first or 8 meV in the second, and that gain is counted. One that runs out of steps may have up to 50 meV left. The size correction (after Kumagai and Oba) uses a static permittivity of 9.0 to 9.1 by axis. Each of two sites of S had its own search through the charges. The numbers here are for the site S, on which the defect costs least in r²SCAN, to within 0.05 eV, at a charge of 0.", "VASP then relaxed the perfect cell and seven of the defect's structures in HSE06, on the same lattice. The perfect cell's atoms moved by up to 0.01 Å, which gained 0.01 eV, and the defect's structures were given the same moves beforehand. The valence-band top is the perfect cell's highest level, moved by r²SCAN's step from its k-point to the true top. The gap of 2.28 eV is HSE06's by our DFT code on r²SCAN's structure, plus the 0.03 eV by which relaxing widened it at the cell's k-point.", "With r²SCAN, VASP also relaxed the states that are stable or nearly so in a larger supercell, of 96 atoms whose images lie 13.2 Å apart, and corrected them likewise. That changed their energies by +0.10 eV at +3, +0.09 eV at +2, 0.00 eV at +1, +0.01 eV at 0 and −0.04 eV at −1. HSE06 wasn't run in that cell, and its energies at those charges are given the same changes.", "As the Fermi level rises through the gap, the defect's charge goes from +3 to +1, then 0, then −1. (+3/+1) lies 0.32 eV above the valence-band top and 1.96 eV below the conduction-band bottom. It takes more than one electron at once (negative U), and there the charge +2 lies 0.40 eV higher. (+1/0) lies 1.33 eV above the valence-band top and 0.94 eV below the conduction-band bottom. (0/−1) lies 1.78 eV above the valence-band top and 0.50 eV below the conduction-band bottom.", "Counting from the valence-band top, the study from r²SCAN's energies, in HSE06's gap of 2.25 eV on r²SCAN's structure, has (+3/+1) at 0.17 eV; (+1/0) at 1.23 eV; (0/−1) at 1.70 eV.", "At a charge of −1, it has 2 Ga at 2.37 Å and 2 Ag at 2.52 Å, where S had 2 Ga at 2.28 Å and 2 Ag at 2.56 Å, and one Ag atom has moved 0.7 Å off its site. At a charge of 0, with one unpaired electron and 34% of the atoms' spin on one Ga, it has 2 Ga at 2.43 Å and 2 Ag at 2.67 to 2.72 Å, where S had 2 Ga at 2.28 Å and 2 Ag at 2.56 Å. At a charge of +1, it has 2 Ga at 2.47 Å and 2 Ag at 2.87 to 2.90 Å, where S had 2 Ga at 2.28 Å and 2 Ag at 2.56 Å. At a charge of +3, it has 2 Ag at 2.72 to 2.98 Å, 3 S at 2.73 to 2.95 Å and 2 Ga at 3.05 to 3.31 Å, where S had 2 Ga at 2.28 Å and 2 Ag at 2.56 Å (of which 1 Ag is now 4.43 Å away), and lies 1.5 Å off the site, and one Ga atom has moved 0.9 Å away from the defect's site.", "The defect's own relaxation in HSE06 gained 0.05 eV at +3, 0.09 eV at +2, 0.04 eV at +1, 0.02 eV at 0, 0.01 eV at −1, 0.01 eV at −2 and 0.09 eV at −3.", "At a charge of 0 the defect can capture a hole from the valence-band top, which frees 1.33 eV. The atoms then move, by 4.4 amu^½ Å in mass-weighted distance, and give 0.35 eV to phonons, so the emission peaks at 0.98 eV. Of that relaxation, 0.09 eV is the correction for the cell's size, mostly for the ions' polarisation beyond it. The motion and its forces are only those within the cell. By the forces that set off that motion, the phonons' mean energy is 23 meV, and so the Huang–Rhys factor is 15. That makes the band 0.21 eV wide at half its height in the cold, and 0.33 eV at 300 K. The two states' parabolas cross 0.69 eV up, which is the classical barrier to capture without light. Any error in HSE06's gap passes into these energies. Stiff modes rule the phonons' mean energy, so the Huang–Rhys factor is a lower bound. In our one test, HSE06 put the emission of C in GaN 0.6 eV too low.", "The levels on the other site are only for information, and are from r²SCAN's energies in the first supercell, counted from HSE06's valence-band top. On S it costs as much in mid-gap, and has (+3/+1) at 0.26 eV; (+1/0) at 1.21 eV; (0/−1) at 1.68 eV.", "No charge more positive than +3 was calculated, though it may reach one, so a level may be missing. Only the nearest neighbours are listed, so longer bonds may be left out.", "The remaining notes are on the crystal's structure and ground state.", "The crystal's relaxation began in space group Cc with 8 atoms in the primitive cell, and ended within 0.03 Å of the higher symmetry of space group I-42d."]}, "run_times": {"this_property": ["Our DFT code, r²SCAN single point, 2 runs (8 atoms): 5 s (60 k-points) and 11 s (245 k-points) on 4 vCPUs (AMD EPYC).", "Our DFT code, HSE06 single point with band energies (8 atoms, 60 k-points, bands at 5 k-points): 75 s on 16 vCPUs (AMD EPYC).", "Our DFT code, r²SCAN single point with band energies (8 atoms, 5×5×5 k-mesh, bands at 4 k-points): 12 s on 4 vCPUs (AMD EPYC).", "Our DFT code, r²SCAN DFPT Γ-point phonons, permittivity and Born charges with their ground state (8 atoms, 100 k-points, further k-points of its own for the field's response): 51 s on 16 vCPUs (AMD EPYC).", "pydefect, finite-size charge corrections, 144 runs: 2 to 4 s each on 4 vCPUs, summing to 6.2 min.", "Its runs, timed or not, include those on the perfect crystal, and the semilocal search for the defect's structures."]}}